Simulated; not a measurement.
{"formula": "Sc6Ni5Al", "space_group": "Cmmm", "property": "Bader charges", "method": {"name": "r²SCAN, with Bader's analysis of the density", "program": "our DFT code", "known_error": "In our tests on over 100 crystals, our DFT code's and VASP's mean charges of an element differed by 0.01 e in the median, and by about 0.3 e at most, in perchlorates, where our DFT code's match a calculation with all the electrons."}, "notes": ["Sites are numbered by element in the order of the structure's list, and are given only where an element's atoms differ by 0.05 e or more.", "A Bader charge is not an oxidation state: in a salt it's usually smaller, and in an alloy it also counts how the atoms share the space.", "Our own script averages the atoms' charges, and gives any maximum of the density on a bond between two like atoms of a non-metal or metalloid to those atoms.", "Electrons between the atoms, as in an electride, count as an atom's unless the density has a maximum there."], "values": {"mean_charges_e": {"Sc": 1.46, "Ni": -1.58, "Al": -0.88}, "charges_of_unlike_sites_e": {"Ni1": -1.58, "Ni2": -1.54, "Ni3": -1.62}, "mean_basin_volumes_Å3": {"Sc": 11.1, "Ni": 21.4, "Al": 20.9}}, "structure": {"cell": {"a": 4.497, "b": 13.568, "c": 6.391}, "sites": [["Sc", "4k", 0, 0, 0.2355], ["Sc", "8n", 0, 0.3279, 0.2469], ["Ni", "2b", 0.5, 0, 0], ["Ni", "4i", 0, 0.1685, 0], ["Ni", "4j", 0, 0.1503, 0.5], ["Al", "2c", 0.5, 0, 0.5]], "relaxed_in": "r²SCAN", "starting_structure": "a calculated one from the Alexandria database"}, "ground_state": {"method": "r²SCAN", "program": "our DFT code", "energy_above_hull_meV_per_atom": 39, "magnetic_order": "none"}, "run_times": {"this_property": ["Our DFT code, r²SCAN single point with Bader charges (12 atoms, 480 k-points): 16 s on 16 vCPUs (AMD EPYC)."]}}